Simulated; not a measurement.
{"formula": "Sc4Ir3Zn", "space_group": "I4/mmm", "property": "orbital make-up of the electronic states", "method": {"name": "r²SCAN, with Löwdin's projections of the states", "program": "our DFT code", "known_error": "In our tests on 61 crystals, our DFT code and VASP agreed within 0.05 eV on a centre and 1 point on a share nine times in ten, but another choice of orbitals often changes a share by 10 to 60% of itself, and typically moves a centre by 0.1 eV, or by 0.3 for an early metal's d and 0.7 for a metal's p."}, "notes": ["Our DFT code projects the states on free atoms' orbitals, made orthogonal by Löwdin's method, and our own script averages over energy, so counts and shares are approximate.", "A shell's centre is the mean energy of the middle 80% of its filled states, over all its element's atoms, and its marks are the means around their 10% and 90% points. Its count includes its share of the bonds, so a formally empty shell has one too.", "In our tests against measurement (in arXiv:1505.05245 and arXiv:2007.11150), r²SCAN put the d states of Zn and Cd 1.6 to 3.2 eV too high.", "Energies are from the Fermi level, and states are counted down to −12 eV, or −17 for Sc 3d and Zn 3d. A shell may have gaps between its marks, so its centre is a mean and needn't be a level. Weight in a distant band can pull a mark far out, and the centre too.", "Densities of states are of both spins, and are converged to about 5%, except beside narrow peaks and in dips. Those at the Fermi level are averaged over about 0.1 eV, so beside a steep edge they take in its tail.", "The rest of the states lies in shells that aren't named, such as most elements' outer s, or in no orbital, as between the atoms. Most metals' empty p shells aren't projected on, so their neighbours' counts and shares take in part of that weight.", "The d shell of Sc is wide enough to take in part of the neighbours' states, so its weight in the filled states and at the Fermi level can be too high.", "These states are calculated without spin–orbit coupling, which would split Ir 5d."], "values": {"filled_shells": {"Sc 3d": {"electrons_per_atom": 1.9, "centre_eV": -2.63, "lower_mark_eV": -4.8, "upper_mark_eV": -0.5}, "Ir 5d": {"electrons_per_atom": 8.1, "centre_eV": -3.0, "lower_mark_eV": -4.3, "upper_mark_eV": -1.9}, "Zn 3d": {"electrons_per_atom": 9.9, "centre_eV": -7.53, "lower_mark_eV": -7.6, "upper_mark_eV": -7.5}}, "states_at_the_fermi_level_per_eV_per_atom": 0.39, "mean_states_per_eV_per_atom_in_ranges_from_the_fermi_level": {"−1.5 to 0 eV": 0.41, "−0.3 to 0 eV": 0.42, "0 to 0.3 eV": 0.34, "0 to 1.5 eV": 0.6}, "shares_at_the_fermi_level_percent": {"Sc 3d": 45, "Ir 5d": 18, "Zn 3d": 1, "the rest": 37}, "states_at_the_fermi_level_per_eV_per_atom_of_its_element": {"Sc 3d": 0.35, "Ir 5d": 0.19, "Zn 3d": 0.016}}, "structure": {"cell": {"a": 4.535, "c": 13.173}, "sites": [["Sc", "8g", 0, 0.5, 0.1267], ["Ir", "2a", 0, 0, 0], ["Ir", "4e", 0, 0, 0.2513], ["Zn", "2b", 0, 0, 0.5]], "relaxed_in": "r²SCAN", "starting_structure": "a calculated one from the Alexandria database"}, "ground_state": {"method": "r²SCAN", "program": "our DFT code", "energy_above_hull_meV_per_atom": 15, "magnetic_order": "none"}, "notes_on_the_results": {"notes": ["Within 1.5 eV of the Fermi level the density of states, per eV and atom and averaged over about 0.1 eV, is highest (1.04) at the upper end of that range. Within 1.5 eV of the Fermi level it is lowest (0.23) at −0.85 eV.", "The remaining notes are on the crystal's structure and ground state.", "The crystal lies 15 meV per atom above another structure of this formula, one built by analogy with a form of Sc₄Pt₃Zn, in space group R-3m."]}, "run_times": {"this_property": ["Our DFT code, r²SCAN single point with density of states (8 atoms, 8×8×8 k-mesh, 15×15×15 k-mesh for the density of states): 18 s on 16 vCPUs (AMD EPYC)."]}}